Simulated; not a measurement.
{"formula": "C11H20Cl2GeN2", "space_group": "Cc", "property": "refractive index and optical absorption", "method": {"name": "r²SCAN+rVV10 by independent particles, moved to HSE06's gap, without excitons, local fields, phonons or spin–orbit coupling", "program": "dft", "known_error": "In our tests on three crystals of molecules or rare-gas atoms the refractive index was 6 to 9% too high, partly because their relaxed cells are denser than the measured ones."}, "notes": ["The onsets rest on HSE06's gap, which is too narrow in such crystals, and leave out excitons, which lower a real edge and so take back much of that error, or reverse it. In our two tests, that gap lay 0.3 and 0.4 eV above the measured edge of absorption.", "The remaining notes are on the crystal's structure and ground state.", "In a crystal of molecules, the gap in r²SCAN+rVV10 was typically 35 to 45% narrower than by G₀W₀ in our tests."], "values": {"refractive_index_at_long_wavelengths": 1.7, "electronic_permittivity": 2.91, "refractive_index_at_589_nm": 1.74, "refractive_index_at_589_nm_by_polarisation": {"at 25° from c": 1.67, "along b": 1.76, "at 41° from a": 1.77}, "birefringence_at_long_wavelengths": 0.091, "birefringence_at_589_nm": 0.097, "abbe_number": 31, "onset_of_direct_absorption_at_1_per_μm_eV": 4.55, "onset_above_band_gap_eV": 0.01, "onset_of_direct_absorption_at_10_per_μm_eV": 4.65, "direct_absorption_at_589_nm_per_μm": 0, "efficiency_of_an_ideal_solar_cell_0.5_μm_thick_by_direct_absorption_percent": 0.0}, "structure": {"cell": {"a": 13.919, "b": 9.238, "c": 11.288, "beta": 106.16}, "sites": [["N", "4a", 0.0001, 0.0071, 0.0018], ["N", "4a", 0.1411, 0.0328, 0.1411], ["H", "4a", 0.1303, 0.3963, 0.0916], ["H", "4a", 0.1621, 0.1149, 0.8579], ["H", "4a", 0.169, 0.0743, 0.3877], ["H", "4a", 0.1686, 0.3252, 0.2424], ["H", "4a", 0.2427, 0.2978, 0.1393], ["H", "4a", 0.2567, 0.4188, 0.863], ["H", "4a", 0.2776, 0.0361, 0.9362], ["H", "4a", 0.2747, 0.1087, 0.2482], ["H", "4a", 0.2687, 0.2183, 0.7222], ["H", "4a", 0.3065, 0.0994, 0.6195], ["H", "4a", 0.2986, 0.403, 0.3991], ["H", "4a", 0.3127, 0.4673, 0.018], ["H", "4a", 0.3733, 0.1042, 0.7772], ["H", "4a", 0.365, 0.4048, 0.7136], ["H", "4a", 0.389, 0.2138, 0.4866], ["H", "4a", 0.4258, 0.4278, 0.2523], ["H", "4a", 0.4256, 0.3226, 0.9302], ["H", "4a", 0.4214, 0.2492, 0.3487], ["H", "4a", 0.4964, 0.4095, 0.7715], ["H", "4a", 0.4923, 0.1266, 0.4566], ["Ge", "4a", 0.0868, 0.2875, 0.6277], ["C", "4a", 0.0195, 0.1547, 0.0123], ["C", "4a", 0.0739, 0.0677, 0.5818], ["C", "4a", 0.1092, 0.1704, 0.0998], ["C", "4a", 0.166, 0.304, 0.1464], ["C", "4a", 0.2085, 0.0182, 0.8632], ["C", "4a", 0.2335, -0.0074, 0.742], ["C", "4a", 0.2988, 0.1113, 0.7124], ["C", "4a", 0.3157, 0.4841, 0.9235], ["C", "4a", 0.4164, 0.4373, 0.9088], ["C", "4a", 0.4272, 0.4588, 0.7793], ["C", "4a", 0.4516, 0.2287, 0.447], ["Cl", "4a", 0.0819, 0.3577, 0.4295], ["Cl", "4a", 0.4194, 0.1734, 0.1128]], "relaxed_in": "r²SCAN+rVV10", "starting_structure": "a measured one from the Crystallography Open Database"}, "ground_state": {"method": "r²SCAN+rVV10", "program": "dft", "energy_above_hull_meV_per_atom": 133, "magnetic_order": "none"}, "notes_on_the_results": {"notes": ["Every transition is moved up by 0.77 eV, which makes the least direct gap 4.55 eV, as in HSE06. That is also its band gap.", "The transition across r²SCAN+rVV10's least direct gap, at Γ, is weak: its Kane energy 2|p|²/m is 0.21 eV, as a mean over polarisations. The first transition at that point whose mean Kane energy is 1 eV or more lies 1.01 eV higher.", "The polarisations' onsets lie close together: their spread, from where one reaches 1 per μm to where all do, is 0.08 eV.", "Up to 12 eV, the mean ε₂, smoothed by 0.1 eV, has 6 peaks, of which the lowest in energy and the most prominent are 2.1 at 5.0 eV, 1.5 at 5.5 eV, 3.1 at 6.4 eV and 2.4 at 8.6 eV."]}, "run_times": {"this_property": ["HSE06 single point with band energies (72 atoms, 9 k-points, bands at 5 k-points): 29 s on 16 vCPUs (AMD EPYC).", "r²SCAN+rVV10 single point with independent-particle optics (72 atoms, 30 k-points, 273 bands, k·p interpolation between the k-points): 2.1 min on 16 vCPUs (Intel Xeon).", "r²SCAN+rVV10 single point with independent-particle optics (72 atoms, 30 k-points, 1 k-point for the optics, 108 empty bands): 51 s on 16 vCPUs (Intel Xeon).", "Together these used 55 vCPU-minutes."]}}